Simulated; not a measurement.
{"formula": "Lu3Os4Si13", "space_group": "Pm-3n", "property": "Mössbauer parameters", "of": {"nucleus": "189Os"}, "method": {"name": "r²SCAN", "program": "dft", "known_error": "These runs use's own PAW data, which differ from the ground state's."}, "notes": ["The parameters are for atoms at rest. Velocities are for the γ ray of 36.2 keV. The coupling is eQVzz, for the ground level's tabulated quadrupole moment Q of +860 mb (Stone, IAEA, INDC(NDS)-0833, 2021).", "The isomer shift is against a source of ¹⁸⁹Ir, from the density at the nucleus by a straight line that is fitted to the measured shifts of 5 sites. So few sites, none of them in an alloy, make the known error itself unsure, and three of them are complex ions, which we calculated in salts of our own choice. We haven't compared this nucleus's calculated couplings with measured ones.", "Spin–orbit coupling is left out, which can move the gradients at and beside Lu and Os. In our tests it moved some heavy elements' by next to nothing, and Bi's in Bi₂Se₃ by over half."], "values": {"sites": {"Os": {"isomer_shift_mm_per_s": -0.4, "quadrupole_coupling_mm_per_s": -2.18, "Vzz_1e21_V_per_m2": -3.06, "asymmetry": 0, "Vzz_axis": "along ⟨111⟩"}}}, "structure": {"cell": {"a": 8.719}, "sites": [["Lu", "6c", 0.25, 0, 0.5], ["Os", "8e", 0.25, 0.25, 0.25], ["Si", "2a", 0, 0, 0], ["Si", "24k", 0, 0.1379, 0.2806]], "relaxed_in": "r²SCAN", "starting_structure": "a calculated one from the Materials Project"}, "ground_state": {"method": "r²SCAN", "program": "dft", "energy_above_hull_meV_per_atom": 113, "magnetic_order": "none"}, "notes_on_the_results": {"notes": ["By Löwdin's projections in the DFT code, Os's d orbitals hold 7.30 electrons, and dxy + dx²−y² − (dxz + dyz)/2 − dz² is +0.10, with z along the axis of Vzz. These counts move charge from anions to cations, so they compare only between sites with like neighbours, and to about 0.03 electron. A positive imbalance makes Vzz more positive, but uneven p orbitals, which aren't counted, often outweigh it."]}, "run_times": {"this_property": ["r²SCAN single point with electric field gradients (40 atoms, 256 k-points): 2.1 min on 4 vCPUs (Intel Xeon).", "r²SCAN single point with electric field gradients on a coarser k-mesh as a check (40 atoms, 5×5×5 k-mesh): 48 s on 4 vCPUs (Intel Xeon).", "r²SCAN single point (40 atoms, 128 k-points): 83 s on 16 vCPUs (Intel Xeon).", "Together these used 34 vCPU-minutes."]}}